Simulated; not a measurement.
{"formula": "CaPdF4", "space_group": "I-4m2", "property": "electric field gradients and quadrupole couplings", "method": {"name": "r²SCAN", "program": "dft", "known_error": "In our tests on 74 crystals, 83 quadrupole couplings of various elements lay typically 10% from the measured ones, and within 25% four times in five, though small ones can be far off."}, "notes": ["The gradients are for atoms at rest. Vzz is the tensor's principal value of largest size. A coupling is the size of eQVzz/h, for the isotope's tabulated quadrupole moment Q (Stone, IAEA, INDC(NDS)-0833, 2021).", "The remaining notes are on the crystal's structure and ground state.", "In our tests on compounds of Rh, Ir, Pd, Pt or Au with oxygen or a halogen, the gap in r²SCAN was typically 30 to 50% narrower than HSE06's, which may itself be too wide."], "caution": "The crystal's structure or ground state is in some doubt; see the notes after the results.", "structure": {"cell": {"a": 5.649, "c": 5.467}, "sites": [["Ca", "2a", 0, 0, 0], ["Pd", "2c", 0, 0.5, 0.25], ["F", "8h", 0.2457, 0.7457, 0.25]], "relaxed_in": "r²SCAN", "starting_structure": "a calculated one from the Alexandria database"}, "values": {"sites": {"Ca": {"Vzz_1e21_V_per_m2": 0.195, "asymmetry": 0.0, "Vzz_axis": "along c", "isotope": "43Ca", "quadrupole_coupling_size_MHz": 0.193, "highest_NQR_line_MHz": 0.041}, "Pd": {"Vzz_1e21_V_per_m2": null}, "F": {"Vzz_1e21_V_per_m2": 13.7, "asymmetry": 0.53}}}, "ground_state": {"method": "r²SCAN", "program": "dft", "energy_above_hull_meV_per_atom": 131, "magnetic_order": "none"}, "notes_on_the_results": {"notes": ["In 10²¹ V/m², Vzz comes out as −25.5 (asymmetry 0.00) at Pd. That isn't given as a value, since it's what is left of large parts that cancel, on which our codes have disagreed.", "The remaining notes are on the crystal's structure and ground state.", "Another structure of this formula, one from the Materials Project in space group I4/mcm, lies 123 meV per atom below the crystal."]}, "run_times": {"this_property": ["r²SCAN single point with electric field gradients (6 atoms, 8×8×8 k-mesh): 6 s on 4 vCPUs (AMD EPYC)."]}}